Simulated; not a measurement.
{"formula": "AlF3", "space_group": "Pm-3m", "property": "large polarons", "method": {"name": "r²SCAN, by Fröhlich's model and Feynman's solution of it, from the band masses, the Born charges and the vibrations at Γ", "program": "dft", "known_error": "In our tests on six simple semiconductors and halides, the electrons' coupling lay within 20% of the value that follows from measurements in five (listed by Devreese, arXiv:cond-mat/0004497) and was half of it in CuCl (whose measured phonon we took from memory), and holes, edges of d or f bands and compounds of Pb, Bi or Po weren't tested."}, "notes": ["Masses are in electron masses, at the polar phonons' energy from each band edge, and α is the Fröhlich coupling. The model leaves out short-range forces, which can trap a carrier whatever its α.", "The remaining notes are on the crystal's structure and ground state.", "A real form can lie above another if it is made at high pressure or temperature. DFT can also misrank two forms, as r²SCAN puts rutile above anatase, and hcp Co above bcc.", "The gap of a halide in r²SCAN is typically 25 to 35% too narrow, by our tests."], "caution": "Some of these results are doubtful; see the notes after them.", "structure": {"cell": {"a": 3.596}, "sites": [["Al", "1a", 0, 0, 0], ["F", "3d", 0.5, 0, 0]], "relaxed_in": "r²SCAN", "starting_structure": "a calculated one from the Materials Project"}, "values": {"electron_frohlich_coupling": 3.21, "electron_polaron_binding_meV": 269, "electron_polaron_mass_m_e": 1.1, "hole_frohlich_coupling": 7.87, "hole_polaron_binding_meV": null, "hole_polaron_mass_m_e": null, "mean_longitudinal_polar_phonon_meV": 80}, "ground_state": {"method": "r²SCAN", "program": "dft", "energy_above_hull_meV_per_atom": 10, "magnetic_order": "none"}, "notes_on_the_results": {"notes": ["ε∞ is 1.85 and ε₀ is 4.61, and 1/ε∞ − 1/ε₀, as a mean over directions, is 0.323. The longitudinal polar modes that screen most lie between 53 and 101 meV.", "Electrons, at Γ: the conductivity mass is 0.57, and α uses ⟨√m⟩² = 0.57. Summed over the polar modes, α is 3.21, and with a mean phonon of 80 meV the length √(ħ/2mω) is 9.1 Å. The polaron is bound by 269 meV, and its mass is 1.1.", "Holes, at R: the conductivity mass is 2.9, and α uses ⟨√m⟩² = 3.4, over 3 bands. Summed over the polar modes, α is 7.87, and with a mean phonon of 80 meV the length √(ħ/2mω) is 3.7 Å. The polaron is bound by 759 meV, and its mass is 140. The bands' mixing, which is left out, would make the polaron heavier. By direction and band, the masses run from about 1.5 to 43 or more, so one mass stands for them only roughly. The polaron's binding and mass count as no value, since so strongly coupled a carrier may well trap itself and hop, which a large polaron's model doesn't describe.", "The remaining notes are on the crystal's structure and ground state.", "The crystal lies 10 meV per atom above another structure of this formula, a measured one (COD 1000467) in space group R-3c."]}, "run_times": {"this_property": ["r²SCAN DFPT Γ-point phonons, permittivity and Born charges with their ground state (4 atoms, 256 k-points, further k-points of its own for the field's response): 9 s on 4 vCPUs (AMD EPYC).", "r²SCAN single point with band energies, 2 runs (4 atoms, 256 k-points, bands at 49 k-points): 4 to 8 s each on 4 vCPUs.", "Together these used 84 vCPU-seconds."]}}